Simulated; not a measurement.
{"series": "Loss of Cl from TiClₙ(NH2)₄₋ₙ as a radical, in the gas", "what_changes": "the number of Cl ligands, n", "about": "These values are gathered from the members' own records, and the series may have further members that aren't given here. A pair of members is compared in the methods that have both. The methods disagree on it if two put it in opposite orders, each by more than any stated margin, and it's otherwise too close to tell if one is within that margin. Signs are counted likewise. A percentage is null where the mean size is within the margin. Agreement between methods doesn't show that they're right.", "quantities": [{"quantity": "the reaction's enthalpy at 298 K, in kJ/mol", "methods_and_checks": ["Single points, in Gaussian bases, on PBE0-D3(BJ) structures, with shared vibrational and spin–orbit terms. CCSD(T) is in a triple-zeta basis, with MP2's correction to quadruple zeta. A member may never have been made. The check that follows covers only the members that are marked as within it. On 30 measured transition metals' bond enthalpies (nearly all to F, Cl or methyl, and none of them to Zr or Hf), ωB97M-V is off by a mean of 18 kJ/mol (4.8%), and passes the marks that were set beforehand."], "members": [{"member": "TiCl(NH2)3", "note": "It's within the check.", "ωB97M-V": 428.4, "PBE0-D3(BJ)": 436.5, "r²SCAN-D4": 461.9, "ωB97M(2)": 443.4, "CCSD(T)": 443.4}, {"member": "TiCl2(NH2)2", "note": "It's within the check.", "ωB97M-V": 396.6, "PBE0-D3(BJ)": 408.2, "r²SCAN-D4": 436.7, "ωB97M(2)": 414.8, "CCSD(T)": 414.5}, {"member": "TiCl3(NH2)", "note": "It's within the check.", "ωB97M-V": 368.8, "PBE0-D3(BJ)": 383.3, "r²SCAN-D4": 415.0, "ωB97M(2)": 389.8, "CCSD(T)": 388.4}, {"member": "TiCl4", "note": "It's within the check. ωB97M-V is 6% from this reaction's measured enthalpy, which is 376 kJ/mol by the data of Hildenbrand, J. Phys. Chem. A 113, 1472 (2009), abstract; McBride, Zehe and Gordon, NASA/TP-2002-211556, Table B1. Either may be at fault.", "ωB97M-V": 351.7, "PBE0-D3(BJ)": 369.1, "r²SCAN-D4": 404.5, "ωB97M(2)": 377.9, "CCSD(T)": 374.2}], "agreement": {"margin": 4.0, "all methods": {"on_each_member's_sign": {"agree": 4, "disagree": 0}, "on_each_pair's_order": {"agree": 6, "disagree": 0}}, "PBE0-D3(BJ) against ωB97M-V": {"on_each_member's_sign": {"agree": 4, "disagree": 0}, "on_each_pair's_order": {"agree": 6, "disagree": 0}, "mean_difference": 12.9, "mean_absolute_difference_as_percent_of_the_mean_size": 3.3, "mean_absolute_difference_in_changes_between_members_as_percent_of_their_mean_size": 11.9}, "r²SCAN-D4 against ωB97M-V": {"on_each_member's_sign": {"agree": 4, "disagree": 0}, "on_each_pair's_order": {"agree": 6, "disagree": 0}, "mean_difference": 43.1, "mean_absolute_difference_as_percent_of_the_mean_size": 11.2, "mean_absolute_difference_in_changes_between_members_as_percent_of_their_mean_size": 24.8}, "ωB97M(2) against ωB97M-V": {"on_each_member's_sign": {"agree": 4, "disagree": 0}, "on_each_pair's_order": {"agree": 6, "disagree": 0}, "mean_difference": 20.1, "mean_absolute_difference_as_percent_of_the_mean_size": 5.2, "mean_absolute_difference_in_changes_between_members_as_percent_of_their_mean_size": 14.1}, "CCSD(T) against ωB97M-V": {"on_each_member's_sign": {"agree": 4, "disagree": 0}, "on_each_pair's_order": {"agree": 6, "disagree": 0}, "mean_difference": 18.7, "mean_absolute_difference_as_percent_of_the_mean_size": 4.9, "mean_absolute_difference_in_changes_between_members_as_percent_of_their_mean_size": 9.4}}}, {"quantity": "the length of the bond that breaks, in Å", "methods_and_checks": ["Relaxed in PBE0-D3(BJ), in the DFT code. On 33 measured gas-phase bond lengths, PBE0-D3(BJ) is off by a mean of 0.009 Å (0.5%), and passes the marks that were set beforehand."], "members": [{"member": "TiCl(NH2)3", "PBE0-D3(BJ)": 2.238}, {"member": "TiCl2(NH2)2", "PBE0-D3(BJ)": 2.21}, {"member": "TiCl3(NH2)", "PBE0-D3(BJ)": 2.193}, {"member": "TiCl4", "PBE0-D3(BJ)": 2.163}]}]}